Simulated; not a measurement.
{"conductor": "Ti (hcp)", "space_group": "P6_3/mmc (194)", "shape": "a free-standing wire along [10-10]", "atoms_in_the_bare_cut's_repeat": "Ti4", "nominal_diameter_nm_at_r²SCAN's_lattice": 0.42, "series": ["The wires of Ti (hcp) along [10-10]"], "about": "The ballistic conductance counts the channels that are open along the current, with the atoms at rest. It's the most that this perfect periodic structure could pass, with ideal contacts, and isn't a resistivity: a real line conducts far less once it's longer than a mean free path, and roughness can scatter its surface's states most.", "method": "Plane-wave PAW DFT in VASP, in r²SCAN, PBEsol and RPBE, at 450 eV, with the datasets Ti_pv, about 11 Å of vacuum and no dipole correction. The structure is r²SCAN's, and in PBEsol and RPBE it's scaled evenly to that method's own bulk volume, without being relaxed again. The self-consistent run, which gives the work function, has a Gaussian smearing of 0.06 eV, and k-points that span 60 Å or more. In its fixed potential we took the bands and their slopes at 49 k-points in r²SCAN, on a mesh that is 4 times as fine near the Fermi level. Our own script then continued each level linearly across its cell of that mesh, found the chemical potential at 300 K, and averaged the number of open channels over the electrons' energies. The bulk's values are calculated likewise, along the same direction. The nominal diameter and cross-section are those of a cylinder that holds the conductor's atoms at the bulk's mean volume for an atom. The excess energy is at 0 K, over as much of the bulk crystal as its atoms make. 1 fΩ m² is 10⁻¹⁵ Ω m², and one quantum is 77.5 µS.", "structure_found_by": "Of the round cuts of about this diameter through the crystal, we took the one that breaks the fewest bonds for its girth, by a count of bonds and not by DFT. It keeps r²SCAN's bulk lattice along its axis, in the shortest repeat. PBEsol relaxed all its atoms, both as cut and from a shaken start with no symmetry. The shaken one ended no lower, to within 4 meV, so r²SCAN then relaxed the other. Longer repeats and other packings weren't searched, so it needn't be the lowest form, and a real wire might reconstruct or break up. r²SCAN's relaxation has 0.1 eV of smearing, and k-points that span 80 Å or more. With those it also tried a start with parallel moments and one with mixed signs. The cell is 0.343 eV lower with moments, so it was relaxed again with them, and the other methods start from those. Each method's final run also started from larger moments, whose state is taken, with no further relaxation, if it's over 3 meV lower. r²SCAN was also searched again with its final run's settings, from parallel and mixed moments, and the lowest settled state is taken if it's over 3 meV lower, in that method alone and with no further relaxation. Another magnetic order may be lower still.", "tests": "Our sums gave free electrons' exact conductance within 1% in one, two and three dimensions, but they can miscount at a node or a small gap, usually upwards, unless the mesh there is very fine. Several metals' bulk conductances are within about 1% of those that a second code, our DFT code, gave by another method, and CoSi's and CuAl2's within 3%. A finer mesh moved most tested bulks' by at most about 1%. In six wires, of Cu, Ru, Mo, NiAl, CoSi and NbAs, a cutoff of 600 eV, 5 Å more vacuum or denser k-points in the self-consistent run moved r²SCAN's conductance by at most 1.3%, its excess energy by 0.2% and its work function by 0.09 eV (2%). Two other settings matter more. ", "lab_check": "The conductance hasn't been checked against measurements. The work functions missed our check, on 24 clean faces of ten elements, in films of 1.5 nm or more, against Derry, Kern and Worth's recommended values (as arXiv:1902.07811 quotes them). On average r²SCAN's were 0.28 eV (5.9%) off, PBEsol's 0.20 eV (4.2%) and RPBE's 0.41 eV (8.7%), mostly too low, where our mark was 5%. Their changes between faces were 38 to 43% off, against a mark of 35%, though about 89% had the right sign.", "doubts": ["Some of these results are doubtful; see the notes after them."], "results": {"r²SCAN": {"ballistic_conductance_along": {"[10-10]": {"in_quanta_of_2e2_over_h": 3.01, "per_area_of_the_cross_section_per_fOhm_m2": 1.71, "the_bulk's_per_fOhm_m2": 0.595, "over_the_bulk's": 2.88, "quanta_with_the_chemical_potential_shifted_by_eV": {"-0.2": 3.67, "-0.1": 3.3, "+0.1": 2.99, "+0.2": 2.92}, "percent_in_the_up_spin": 66, "conductivity_over_the_bulk's_if_all_states_had_one_lifetime": 3.71}}, "density_of_states_at_the_chemical_potential_per_eV_and_atom_of_the_conductor": 1.14, "the_bulk's_density_of_states": 0.801, "work_function_eV": 3.22, "excess_energy_eV_per_atom": 2.316, "excess_energy_per_nominal_surface_J_m2": 2.23, "moments_in_the_atoms'_spheres_muB": {"least": 1.3, "most": 1.3, "sum": 5.2}}, "PBEsol": {"lengths_scaled_by": 0.9885, "ballistic_conductance_along": {"[10-10]": {"in_quanta_of_2e2_over_h": 3.85, "per_area_of_the_cross_section_per_fOhm_m2": 2.24, "the_bulk's_per_fOhm_m2": 0.63, "over_the_bulk's": 3.56, "quanta_with_the_chemical_potential_shifted_by_eV": {"-0.2": 3.02, "-0.1": 3.41, "+0.1": 3.7, "+0.2": 3.1}, "percent_in_the_up_spin": 48, "conductivity_over_the_bulk's_if_all_states_had_one_lifetime": 3.51}}, "density_of_states_at_the_chemical_potential_per_eV_and_atom_of_the_conductor": 2.24, "the_bulk's_density_of_states": 0.924, "work_function_eV": 3.29, "excess_energy_eV_per_atom": 2.465, "excess_energy_per_nominal_surface_J_m2": 2.43, "moments_in_the_atoms'_spheres_muB": {"least": 1.02, "most": 1.02, "sum": 4.08}}, "RPBE": {"lengths_scaled_by": 1.0106, "ballistic_conductance_along": {"[10-10]": {"in_quanta_of_2e2_over_h": 3.99, "per_area_of_the_cross_section_per_fOhm_m2": 2.22, "the_bulk's_per_fOhm_m2": 0.601, "over_the_bulk's": 3.7, "quanta_with_the_chemical_potential_shifted_by_eV": {"-0.2": 3.65, "-0.1": 3.92, "+0.1": 3.9, "+0.2": 3.19}, "percent_in_the_up_spin": 50, "conductivity_over_the_bulk's_if_all_states_had_one_lifetime": 4.29}}, "density_of_states_at_the_chemical_potential_per_eV_and_atom_of_the_conductor": 1.91, "the_bulk's_density_of_states": 0.956, "work_function_eV": 3.12, "excess_energy_eV_per_atom": 2.107, "excess_energy_per_nominal_surface_J_m2": 1.99, "moments_in_the_atoms'_spheres_muB": {"least": 1.1, "most": 1.1, "sum": 4.4}}}, "agreement_on_the_conductance_per_area": {"[10-10]": {"range_across_methods_as_percent_of_their_mean": 26, "it_is": "above the bulk's in every method"}}, "inside_the_wire": {"about": "In r²SCAN. The shares of the conductance along [10-10] weigh each state by its projections on the atoms' spheres, which favour d orbitals.", "a_bond_joins_atoms_of_the_ideal_cut_within_A": 3.45, "percent_of_the_bulk's_bonds_lost": 67, "mean_change_in_a_bond's_length_percent": -2.6, "widest_distance_across_between_nuclei_A": 2.3, "percent_of_atoms_that_lost_a_bond": 100, "percent_of_the_conductance_on_those": 100}, "structure_in_r²SCAN": {"repeat_A": [[5.0848, 0.0, 0.0]], "currents'_directions": {"[10-10]": [1.0, 0.0, 0.0]}, "atoms_A": [["Ti", 1.269, 2.618, 5.125], ["Ti", 3.816, 2.619, 6.742], ["Ti", 1.272, 4.232, 6.74], ["Ti", 3.813, 4.231, 5.123]], "their_moments_muB": [1.3, 1.3, 1.3, 1.3]}, "notes_on_the_results": {"doubts": ["It has moments in r²SCAN, unlike the bulk in these runs. r²SCAN tends to overestimate a metal's moments, so they may be too large or spurious.", "In r²SCAN a start from larger moments didn't settle or gave no result."]}, "run_times": ["r²SCAN relaxation of a bulk crystal, in VASP, 2 runs (2 atoms): 20 to 37 s each on 16 vCPUs (Intel Xeon).", "r²SCAN bands of a bulk crystal, in VASP (2 atoms): 178 s on 16 vCPUs (AMD EPYC).", "PBEsol relaxation of a bulk crystal, in VASP, 2 runs (2 atoms): 11 to 24 s each on 16 vCPUs (AMD EPYC, Intel Xeon).", "PBEsol bands of a bulk crystal, in VASP (2 atoms): 70 s on 16 vCPUs (AMD EPYC).", "RPBE relaxation of a bulk crystal, in VASP, 2 runs (2 atoms): 8 to 22 s each on 16 vCPUs (AMD EPYC, Intel Xeon).", "RPBE bands of a bulk crystal, in VASP (2 atoms): 111 s on 16 vCPUs (Intel Xeon).", "PBEsol relaxation of a wire, in VASP, 2 runs (4 atoms): 41 to 54 s each on 16 vCPUs (Intel Xeon).", "r²SCAN relaxation of a wire, in VASP, 2 runs (4 atoms): 221 to 296 s each on 16 vCPUs (AMD EPYC, Intel Xeon).", "r²SCAN single point of a wire, in VASP, 5 runs (4 atoms): 121 to 1,078 s each on 16 vCPUs (AMD EPYC, Intel Xeon).", "r²SCAN relaxation of a wire, in VASP, which ended unfinished (4 atoms): 789 s on 16 vCPUs (AMD EPYC).", "r²SCAN bands of a wire, in VASP (4 atoms): 1,184 s on 16 vCPUs (AMD EPYC).", "r²SCAN single point of a bulk crystal, in VASP (2 atoms): 84 s on 16 vCPUs (Intel Xeon).", "PBEsol bands of a wire, in VASP (4 atoms): 228 s on 16 vCPUs (AMD EPYC).", "PBEsol single point of a wire, in VASP (4 atoms): 173 s on 16 vCPUs (AMD EPYC).", "PBEsol single point of a bulk crystal, in VASP (2 atoms): 43 s on 16 vCPUs (Intel Xeon).", "RPBE bands of a wire, in VASP (4 atoms): 258 s on 16 vCPUs (Intel Xeon).", "RPBE single point of a wire, in VASP (4 atoms): 118 s on 16 vCPUs (Intel Xeon).", "RPBE single point of a bulk crystal, in VASP (2 atoms): 57 s on 16 vCPUs (AMD EPYC)."]}